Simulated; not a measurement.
{"formula": "KBi4F13", "space_group": "I-4", "property": "point defect", "of": {"defect": "Pb on Bi's site"}, "method": {"name": "r²SCAN supercell at one k-point, searched from several starting structures in PBEsol, corrected for its size, and set against HSE06's band edges", "program": "VASP 6.6.1, with our DFT code for the band edges and the permittivity, and pydefect 0.10.1 for the correction", "known_error": "Twenty-four acceptors' levels were 0.26 eV from measured ones on average, and mostly too deep; formation energies were 0.5 eV off for Schottky and Frenkel pairs, nearly all in halides, and a like calculation of neutral oxygen vacancies was 0.8 eV off."}, "notes": ["Charges from +1 to −1 were calculated, in a supercell of 72 atoms whose images lie 11.1 Å apart. There, at one mean-value k-point, away from Γ, VASP relaxed nine defect structures with PBEsol, and then, with r²SCAN, the best at each charge that the defect held. A relaxation stops, often at its first step in the second functional, once it is predicted to gain under 4 meV more in the first or 8 meV in the second, and that gain is counted. One that runs out of steps may have up to 50 meV left. The size correction (after Kumagai and Oba) uses a static permittivity of 19 to 31 by axis.", "The band edges are HSE06's, by our DFT code, 6.6 eV apart. Aligned by the mean electrostatic potential, HSE06's valence-band top lies 0.66 eV below r²SCAN's, and its conduction-band bottom 0.25 eV above r²SCAN's, whose gap is 5.69 eV with the supercell's settings. These values leave out spin–orbit coupling, which narrows the ground state's gap by 0.80 eV. Unless it is said below, a deep level stays put while those edges move, so its depth changes by that edge's shift.", "Only the nearest neighbours are listed, so longer bonds may be left out.", "The remaining notes are on the crystal's structure and ground state.", "Without spin–orbit coupling, the gap in r²SCAN of a compound of Pb, Bi or Po can be far wider than the real one, as it is in PbTe and Bi₂Te₃.", "With spin–orbit coupling a gap in r²SCAN is usually too narrow, so it needn't be nearer the real one than the gap without."], "caution": "Some of these results are doubtful; see the notes after them.", "values": {"stable_charges": null, "transition_levels": null, "formation_energy_with_fermi_level_at_valence_band_top_eV": null, "formation_energy_with_fermi_level_in_mid_gap_eV": null}, "structure": {"cell": {"a": 9.131, "c": 6.227}, "sites": [["K", "2a", 0, 0, 0], ["Bi", "8g", 0.0552, 0.2998, 0.5072], ["F", "2c", 0, 0.5, 0.25], ["F", "8g", 0.0636, 0.3579, 0.893], ["F", "8g", 0.0879, 0.8561, 0.6723], ["F", "8g", 0.118, 0.7664, 0.2759]], "relaxed_in": "r²SCAN", "starting_structure": "a guess, made by putting other elements into another crystal's structure, and relaxing or resizing it with learned potentials"}, "ground_state": {"method": "r²SCAN", "program": "our DFT code", "energy_above_hull_meV_per_atom": 0, "magnetic_order": "none"}, "notes_on_the_results": {"notes": ["The defect's levels aren't settled, since at a charge of +1 a run didn't finish or didn't settle.", "The study goes on without counting those runs of the defect, so none of the numbers below is settled. As the Fermi level rises through the gap, the defect's charge goes from +1 to −1. (+1/−1) lies 1.82 eV above the valence-band top and 4.78 eV below the conduction-band bottom. It takes more than one electron at once (negative U), and there the charge 0 lies 0.30 eV higher. A missing state could only deepen the acceptor level.", "At a charge of −1, it has 9 F at 2.38 to 2.75 Å, where Bi had 9 F at 2.19 to 2.72 Å. At a charge of +1, it has 9 F at 2.15 to 2.53 Å, where Bi had 7 F at 2.19 to 2.61 Å.", "Formation energy, not settled: −0.93 eV with the Fermi level in mid-gap (−1.27 eV at the valence-band top and −4.24 eV at the conduction-band bottom), under the conditions of growth that favour the defect most, with chemical potentials, counted from the elements at 0 K, of −4.93 eV for Pb and −6.15 eV for Bi, in equilibrium with solid Pb₃F₈ (structure by analogy) and solid KPbF₅ (structure by analogy). Where the energy is below zero, the defect would form until it had moved the Fermi level.", "At a charge of 0 the defect can capture an electron from the conduction-band bottom, which frees 5.08 eV. Its luminescence isn't settled, since its levels aren't, so these numbers are only for information. The atoms then move, by 4.7 amu^½ Å in mass-weighted distance, and give 1.69 eV to phonons, so the emission peaks at 3.39 eV. Of that relaxation, 0.60 eV is the correction for the cell's size, mostly for the ions' polarisation beyond it. The motion and its forces are only those within the cell. By the forces that set off that motion, the phonons' mean energy is 47 meV, and so the Huang–Rhys factor is 36. That makes the band 0.67 eV wide at half its height in the cold, and 0.78 eV at 300 K. The two states' parabolas cross 1.7 eV up, which is the classical barrier to capture without light. Any error in HSE06's gap passes into these energies. This capture is at the level (0/−1), 1.52 eV above the valence-band top and 5.08 eV below the conduction-band bottom. That isn't among the levels above, since the state at a charge of 0 misses being stable by 0.30 eV where it comes nearest. In that state, with one unpaired electron and 39% of the atoms' spin on one Pb, it has 9 F at 2.24 to 2.56 Å, where Bi had 8 F at 2.19 to 2.69 Å.", "At a charge of +1 at least one starting structure didn't settle, or rearranged the whole cell, and is left out. Spin–orbit coupling is left out, and could move a level in the 6p shell of Pb by half an eV or more, though hardly one in its 6s shell."]}, "run_times": {"this_property": ["Our DFT code, HSE06 single point with band energies (18 atoms, 3×3×3 k-mesh, bands at 3 k-points): 64 s on 16 vCPUs (Intel Xeon).", "Our DFT code, r²SCAN single point with band energies (18 atoms, 5×5×5 k-mesh, bands at 4 k-points): 26 s on 4 vCPUs (Intel Xeon).", "Our DFT code, r²SCAN DFPT Γ-point phonons, permittivity and Born charges with their ground state (18 atoms, 32 k-points, further k-points of its own for the field's response): 33 s on 16 vCPUs (AMD EPYC).", "pydefect, finite-size charge corrections, 9 runs: 2 to 4 s each on 4 vCPUs (AMD EPYC), summing to 27 s.", "Its runs, timed or not, include those on the perfect crystal, and any on an element, but not those behind its hull of competing phases."]}}